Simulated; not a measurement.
{"step": "SiI2OC(CH3)(CHC(CH3)(O))* → acac* + SiI2*", "abbreviations": {"acac": "acetylacetonate, C5H7O2"}, "face": "CoSi(100)", "about": "Part of a network of reactions for the thermal atomic layer deposition of CoSi on itself. The slab was cut from the crystal at rev-vdW-DF2's lattice (a = 4.419 Å), and is 7.5 Å thick, with its lowest 50% of atoms held and Co and Si outermost. In rev-vdW-DF2 it had the lowest surface energy, by only 1 to 3%, of 29 endings of 6 low-index faces that aren't polar, each in its smallest cell, at chemical potentials midway between those of the film's equilibria with its two neighbouring solids. In rev-vdW-DF2's tests of this slab with Cl, CO and an adatom, a finer k-mesh than the energies' moved an energy of adsorption by up to 0.008 eV (0.5%), a wider cell (where the site was the same) by 0.005 eV (0.3%), and more held layers by 0.01 eV (0.7%), where the percentages are of those energies' mean size. The clean slab has no moment in rev-vdW-DF2, but r²SCAN+rVV10 has a magnetic state that is 20 meV an atom lower, which isn't used.", "method": "Plane-wave PAW DFT in our DFT code. rev-vdW-DF2 made the structures and vibrations, from starts that learned potentials proposed, and r²SCAN+rVV10, optB88-vdW and RPBE are single points on those structures. optB88-vdW is close kin to rev-vdW-DF2, so their agreement shows little, and RPBE has no dispersion, so it binds large fragments too weakly. A star marks what is adsorbed. Each fragment is alone in its cell on a clean face, where a film that grows is crowded and rough. Energies are electronic, with no zero-point energy unless they say so. The slab is Co64Si64, with its lowest 64 atoms held, in a cell of 1.56 nm² by 25 Å, with a dipole correction. Its k-mesh is 2×2 shifted for structures and 2×2 shifted for energies, which are extrapolated from a Gaussian smearing of 0.2 eV. Each energy had a search for lower electronic states. rev-vdW-DF2's also tested for a magnet, and the other methods have spin only where it found one. Wavenumbers are with the slab held still, so by the reduced mass the stretch of a bond to one of its atoms is too low, by up to about half where that atom is much the lighter. Reactants and products are each at their lowest found, and apart, from runs that aren't among those timed here. Atoms count as bonded within 1.22 times the sum of their covalent radii plus 0.1 Å, and hollows of different stacking aren't told apart.", "search": "The learned potential PET-MAD began 18 scans and 40 guesses with the bonds half made, and refined the lowest, which it also tried at 24 other places. Another learned potential climbed from 32 copies of the lowest tops. DFT tried 3 of the lowest paths, and a lower one may exist. Moves between sites and conformers are taken to be faster than the step. One calculator jumped between all these structures, which is the likely cause of any warning on its trajectory's energy.", "known_errors": ["Against 15 barriers of small molecules on Ru, Rh, Ir and NiAl, derived from measurements (three are those of functionals that match molecular beams, one of them RPBE), the mean absolute error was 0.41 eV (46% of the mean size) in rev-vdW-DF2, 0.50 (55%) in r²SCAN+rVV10, 0.35 (39%) in optB88-vdW and 0.16 (18%) in RPBE. On average rev-vdW-DF2 put the 7 from the gas 0.56 eV (77%) too low, the 5 splittings on the surface 0.29 eV (31%) too low and the 3 recombinations 0.28 eV (22%) too high. In rev-vdW-DF2, 29 differences between them of over 0.2 eV (0.87 on average) were 58% off, and 86% had the right sign. So rev-vdW-DF2 missed our pass mark (0.2 eV and 25%, with differences under 50% off and 85% right in sign). RPBE met it. Trends between faces are barely tested. No measured case had a halogen, a precursor or a large ligand, or was on Mo or a silicide.", "A random 162 steps were searched again on PET-MAD alone, about three times as hard and from another seed. In rev-vdW-DF2 its top was over 0.1 eV lower (about 14% of a typical barrier) in 24, and that much higher in 11. Only 10 of the lower ones were converged saddles that lead to the products, and those were at most 0.5 eV lower.", "As a test of the program alone, VASP made r²SCAN+rVV10 single points on the same structures for 1099 steps of smaller fragments without spin. Its barriers differed from our DFT code's by a mean 0.004 eV (0.6% of their mean size), and by at most 0.03."], "outcome": "The top is a saddle that was converged on DFT's forces, with a negative curvature along its mode. DFT relaxations from its two sides gave the structures before and after it. Those could stop at 0.05 eV/Å, so either may be a shelf and no true minimum.", "top_above_the_reactants_eV": {"rev-vdW-DF2": 0.62, "r²SCAN+rVV10": 0.69, "optB88-vdW": 0.65, "RPBE": 0.59, "range": "0.10 eV, 16% of their mean size (0.07 eV without RPBE)"}, "reaction_energy_eV": {"rev-vdW-DF2": -0.18, "r²SCAN+rVV10": -0.25, "optB88-vdW": -0.02, "RPBE": -0.15, "range": "0.23 eV, 153% of their mean size (0.23 eV without RPBE)", "signs": "too near zero to tell"}, "rates": {"about": "By transition-state theory, at kT/h over the highest in free energy of the top and the two sides, with no tunnelling, diffusion or count of equivalent paths. Where two fragments meet, a constant is per site, and is to be multiplied by both coverages. The adsorbate's atoms vibrate harmonically on a rigid slab, with imaginary modes and those under 50 cm⁻¹ raised to that, which understates the entropy of what is loosely bound.", "°C": [200, 300, 400], "forward": {"rev-vdW-DF2_zero_point_change_to_the_top_eV": -0.02, "rev-vdW-DF2_prefactor_over_the_top_at_300_°C_per_s": "1.8e+12", "log10_rate_constant_per_s": {"rev-vdW-DF2": [5.8, 7.0, 7.8], "r²SCAN+rVV10": [5.1, 6.3, 7.2], "optB88-vdW": [5.5, 6.7, 7.5], "RPBE": [6.1, 7.2, 7.9], "range": [1.0, 0.9, 0.7], "range_without_RPBE": [0.7, 0.7, 0.6]}}, "backward": {"rev-vdW-DF2_zero_point_change_to_the_top_eV": -0.01, "rev-vdW-DF2_prefactor_over_the_top_at_300_°C_per_s": "1.2e+12", "log10_rate_constant_per_s": {"rev-vdW-DF2": [3.7, 5.1, 6.2], "r²SCAN+rVV10": [2.1, 3.9, 5.1], "optB88-vdW": [5.0, 6.2, 7.1], "RPBE": [4.3, 5.7, 6.6], "range": [2.9, 2.3, 2.0], "range_without_RPBE": [2.9, 2.3, 2.0]}}}, "in_rev-vdW-DF2": {"apart": {"SiI2OC(CH3)(CHC(CH3)(O))*": "C to 1 Co (×2); O to 1 Si; Si to 1 Co; I to 1 Co and 1 Si", "acac*": "O to 1 Si (×2); C to 1 Co (×2)", "SiI2*": "I to 1 Co; Si to 2 Co and 2 Si; I to 1 Co and 1 Si"}, "along_the_path": {"before": {"eV_against_the_top_on_the_structures_mesh": -0.61, "parting_O14–Si15_Å": 1.77, "bonded": "C to 1 Co (×2); O to 1 Si; Si to 1 Co and 1 Si; I to 1 Co"}, "top": {"eV_against_the_top_on_the_structures_mesh": 0.0, "parting_O14–Si15_Å": 2.68, "bonded": "O to 1 Si (×2); C to 1 Co; C to 1 Co and 1 Si; Si to 1 Co and 1 Si; I to 1 Co"}, "after": {"eV_against_the_top_on_the_structures_mesh": -0.01, "parting_O14–Si15_Å": 3.03, "bonded": "O to 1 Si (×2); C to 1 Co; C to 1 Co and 1 Si; Si to 1 Co and 1 Si; I to 1 Co"}}, "at_the_top": {"bonds_to_the_slab_Å": {"O6–Si(s)": [1.79], "C7–Co(s)": [2.05], "C9–Co(s)": [2.16], "C9–Si(s)": [2.41], "O14–Si(s)": [1.77], "Si15–Co(s)": [2.11], "Si15–Si(s)": [2.81], "I16–Co(s)": [2.61]}, "own_bonds_Å": {"C1–C5": 1.48, "C5–O6": 1.34, "C5–C7": 1.42, "C7–C9": 1.42, "C9–C10": 1.5, "C9–O14": 1.41, "Si15–I16": 2.65, "Si15–I17": 2.49}, "bader_charge_e": -1.22, "bader_charges_e": {"C1": 0.01, "C5": 0.6, "O6": -1.3, "C7": -0.1, "C9": 0.38, "C10": 0.03, "O14": -1.28, "Si15": 0.91, "I16": -0.28, "I17": -0.42}, "work_function_eV": {"clean": 4.79, "with_it": 4.49}, "d_band_centre_of_the_bonded_atoms_when_clean_eV": -1.05, "largest_move_of_a_slab_atom_Å": 0.19, "wavenumbers_cm-1": "7i 33 43 64 73 84 101 105 118 135 150 172 186 231 267 276 305 323 359 379 427 452 483 550 571 603 772 812 837 956 973 988 998 1099 1211 1260 1298 1306 1347 1364 1395 1410 1425 1483 2610 2922 2964 2987 3024 3035 3077", "structure_Å": "C1 0.00 0.00 2.69; H2 -0.81 0.21 3.40; H3 -0.50 -0.59 1.87; H4 0.79 -0.61 3.13; C5 0.49 1.29 2.15; O6 -0.46 2.16 1.79; C7 1.84 1.74 2.12; H8 2.00 2.80 2.34; C9 2.99 0.91 2.00; C10 4.27 1.36 2.63; H11 4.25 1.06 3.69; H12 4.38 2.45 2.58; H13 5.14 0.88 2.16; O14 2.85 -0.49 1.90; Si15 4.83 -2.30 1.94; I16 2.91 -4.04 2.49; I17 5.84 -2.02 4.21; Si(s) -0.12 2.64 0.10; Co(s) 2.16 1.54 0.10; Si(s) 3.07 -0.63 0.14; Si(s) 6.26 -3.74 0.00; Co(s) 5.22 -1.65 -0.03; Co(s) 2.15 -4.65 0.06"}}, "notes": ["Whatever has over nine atoms other than H is in a wider cell than the rest. Each energy is taken against its own cell's clean slab."], "run_times": ["a search for a fragment's poses with the learned potential PET-MAD (145 atoms): 1,377 s on 16 vCPUs (AMD EPYC).", "a search for a step's saddles with the learned potential PET-MAD (145 atoms): 2,884 s on 16 vCPUs (Intel Xeon).", "rev-vdW-DF2 search for a saddle and its ends in our DFT code, with the learned potential PET-MAD choosing the steps, 2 runs (145 atoms): 719 to 2,608 s each on 16 vCPUs (AMD EPYC, Intel Xeon).", "rev-vdW-DF2 relaxation of a slab in our DFT code (128 atoms): 64 s on 16 vCPUs (AMD EPYC).", "rev-vdW-DF2 single point on a slab in our DFT code, with a search for lower electronic states, 3 runs (128 to 145 atoms): 55 to 2,313 s each on 16 vCPUs (AMD EPYC).", "r²SCAN+rVV10 single point on a slab in our DFT code, with a search for lower electronic states, 2 runs (128 to 145 atoms): 196 to 1,090 s each on 16 vCPUs (AMD EPYC, Intel Xeon).", "optB88-vdW single point on a slab in our DFT code, with a search for lower electronic states, 2 runs (128 to 145 atoms): 63 to 183 s each on 16 vCPUs (AMD EPYC, Intel Xeon).", "RPBE single point on a slab in our DFT code, with a search for lower electronic states, 2 runs (128 to 145 atoms): 44 to 55 s each on 16 vCPUs (AMD EPYC).", "searches for saddles and their ends with a learned potential, and not DFT (145 atoms): 37 s on one shared H100.", "rev-vdW-DF2 force constants of an adsorbate by finite differences in our DFT code, 3 runs (145 atoms): 708 to 2,237 s each on 16 vCPUs (AMD EPYC, Intel Xeon)."]}